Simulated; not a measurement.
{"formula": "Li3Gd(BO3)2", "space_group": "P2_1/c", "property": "dielectric response", "method": {"name": "r²SCAN finite displacements for the vibrations and the Born charges, by forces and Berry phases, and HSE06 perturbation theory for the electronic permittivity, at 0 K, in its magnetic order", "program": "dft", "known_error": "In our tests of this method on magnetic insulators in which HSE06 gave a value, most of them with a U, the electronic permittivity was typically 5% from the measured one (12 crystals, whose mean errors reached 10%), and the static one typically 7% (15, many measured at room temperature, whose mean errors reached 21%)."}, "notes": ["Perturbation theory here doesn't take r²SCAN with spin, so the electronic permittivity is HSE06's, on the same structure.", "The indices and the reflectance, at normal incidence, hold well below the gap and above the vibrations, and the polarisability is by Clausius and Mossotti's relation. A single permittivity is a mean over directions, and the single index and the reflectance follow from the mean electronic permittivity. The principal indices are listed lowest first, and the birefringence is their spread.", "Tensors have x along a and y in the plane of a and b, and a Born tensor is that of the atom at its site's listed position, with a row for each direction of the field. An element's sites are numbered in the structure's order.", "The listed frequencies are harmonic, at Γ and transverse, with each degenerate set given once. Stability away from Γ wasn't calculated.", "The remaining notes are on the crystal's structure and ground state.", "The gap in r²SCAN is typically 20 to 30% too narrow, by our tests.", "r²SCAN can choose the wrong magnetic order, or give one to a crystal that really has none."], "caution": "The crystal's structure or ground state is in some doubt; see the notes after the results.", "structure": {"cell": {"a": 8.732, "b": 6.393, "c": 10.071, "beta": 117.01}, "sites": [["Li", "4e", 0.1054, 0.2437, 0.478], ["Li", "4e", 0.2041, 0.5613, 0.1662], ["Li", "4e", 0.3366, 0.7209, 0.5419], ["Gd", "4e", 0.3175, 0.0265, 0.2995], ["B", "4e", 0.0409, 0.6632, 0.8235], ["B", "4e", 0.4482, 0.1702, 0.1066], ["O", "4e", 0.0888, 0.7108, 0.7132], ["O", "4e", 0.1176, 0.2097, 0.6871], ["O", "4e", 0.1643, 0.5598, 0.9484], ["O", "4e", 0.2968, 0.0636, 0.0595], ["O", "4e", 0.4401, 0.6788, 0.2424], ["O", "4e", 0.4905, 0.2163, 0.5125]], "relaxed_in": "r²SCAN", "starting_structure": "a measured one from the Crystallography Open Database"}, "values": {"static_permittivity": 7.59, "electronic_permittivity": 2.75, "ionic_permittivity": 4.84, "refractive_index": 1.66, "principal_refractive_indices": [1.625, 1.656, 1.692], "birefringence": 0.066, "reflectance_below_the_gap": 0.061, "electronic_polarisability_Å3_per_formula_unit": 11.0, "static_permittivity_tensor": [[8.16, 0, -0.63], [0, 7.42, 0], [-0.63, 0, 7.19]], "electronic_permittivity_tensor": [[2.85, 0, -0.03], [0, 2.64, 0], [-0.03, 0, 2.75]], "born_charges_e": [{"site": "Li1", "mean": 1.04, "tensor": [[1.0, 0.04, 0], [-0.03, 0.95, 0], [0.02, 0.12, 1.18]]}, {"site": "Li2", "mean": 1.07, "tensor": [[1.08, 0.11, -0.01], [0.07, 1.06, 0.07], [-0.05, 0.09, 1.05]]}, {"site": "Li3", "mean": 1.0, "tensor": [[0.91, 0.02, 0.01], [0.04, 1.0, -0.12], [-0.03, -0.15, 1.08]]}, {"site": "Gd", "mean": 3.65, "tensor": [[3.85, -0.2, -0.02], [0.21, 3.55, -0.33], [-0.03, -0.19, 3.56]]}, {"site": "B1", "mean": 1.98, "tensor": [[3.0, -0.33, -0.14], [-0.67, 1.1, -0.6], [0.18, -0.61, 1.85]]}, {"site": "B2", "mean": 1.91, "tensor": [[1.97, 0.96, -0.03], [1.13, 1.48, -0.24], [-0.28, -0.37, 2.29]]}, {"site": "O1", "mean": -1.72, "tensor": [[-2.14, 0.19, 0.31], [0.31, -1.44, 0.37], [0.18, 0.39, -1.6]]}, {"site": "O2", "mean": -1.85, "tensor": [[-2.65, -0.65, -0.24], [-0.72, -1.59, -0.42], [-0.31, -0.38, -1.3]]}, {"site": "O3", "mean": -1.75, "tensor": [[-1.85, 0.22, -0.05], [0.29, -1.4, 0.29], [-0.07, 0.29, -2.0]]}, {"site": "O4", "mean": -1.69, "tensor": [[-1.87, -0.38, 0.07], [-0.56, -1.5, -0.02], [0.14, 0.07, -1.69]]}, {"site": "O5", "mean": -1.77, "tensor": [[-1.72, 0.47, -0.04], [0.53, -1.48, -0.12], [0, -0.09, -2.12]]}, {"site": "O6", "mean": -1.87, "tensor": [[-1.57, 0.52, 0.14], [0.43, -1.73, -0.4], [0.25, -0.5, -2.29]]}], "infrared_active_frequencies_cm-1": [103, 104, 135, 146, 156, 166, 173, 176, 181, 210, 221, 228, 232, 233, 238, 249, 263, 266, 278, 284, 288, 296, 301, 305, 319, 332, 335, 347, 354, 357, 363, 377, 396, 417, 425, 433, 446, 475, 479, 520, 528, 551, 552, 560, 576, 587, 593, 620, 627, 630, 638, 659, 665, 737, 742, 746, 766, 915, 923, 951, 953, 1198, 1203, 1235, 1272, 1286, 1306, 1351, 1374], "permittivity_that_each_adds": [0.07, 0.02, 0.18, 0.22, 0.12, 0.4, 0.1, 0.17, 0.0, 0.3, 0.13, 0.0, 0.0, 0.05, 0.09, 0.03, 0.19, 0.01, 0.0, 0.04, 0.01, 0.17, 0.02, 0.13, 0.14, 0.06, 0.16, 0.08, 0.21, 0.03, 0.12, 0.21, 0.01, 0.11, 0.09, 0.0, 0.16, 0.21, 0.06, 0.08, 0.01, 0.01, 0.03, 0.02, 0.05, 0.0, 0.0, 0.0, 0.01, 0.02, 0.01, 0.0, 0.0, 0.03, 0.04, 0.02, 0.01, 0.0, 0.0, 0.0, 0.0, 0.01, 0.08, 0.07, 0.0, 0.0, 0.16, 0.05, 0.0], "other_optical_frequencies_cm-1": [74, 88, 103, 119, 135, 145, 147, 153, 162, 184, 185, 199, 210, 220, 227, 228, 232, 252, 255, 262, 273, 275, 282, 286, 294, 299, 308, 313, 322, 329, 331, 337, 357, 370, 393, 397, 417, 430, 437, 444, 489, 491, 522, 523, 531, 550, 575, 578, 595, 604, 616, 622, 639, 642, 659, 672, 736, 756, 761, 767, 918, 921, 954, 957, 1187, 1213, 1247, 1272, 1293, 1305, 1333, 1379], "highest_polar_longitudinal_frequency_cm-1": 1424}, "ground_state": {"method": "r²SCAN", "program": "dft", "energy_above_hull_meV_per_atom": 0, "magnetic_order": "antiferromagnetic", "kind_of_order_is_decided_in_this_method": false}, "notes_on_the_results": {"notes": ["Of the 4.84 that the ions add to the mean permittivity, 0.40 comes from the vibration at 166 cm⁻¹ (kinetic energy 60% O, 21% Gd and 13% Li). The lowest vibration that adds 0.1 or more is at 135 cm⁻¹ (59% Gd and 33% O), and adds 0.18. The polar vibrations' mean frequency, weighted by what each adds and taken over inverse squares, is 242 cm⁻¹. That leaves out those under 135 cm⁻¹, which together add only 0.09.", "The lowest optical vibration's kinetic energy is 70% Gd and 23% O, and the highest one's 73% B and 27% O.", "The structure's symmetry forbids piezoelectricity.", "For comparison, the crystal was relaxed again and calculated wholly in PBEsol. Its volume there is 0.4% smaller. Its gap on the k-mesh is then 3.45 eV. That gives a mean electronic permittivity of 3.06 and a static one of 8.29, with the lowest vibration at 72 cm⁻¹. That relaxation, and any run in PBEsol with phonons or Berry phases, count in this record's times, but not in its values.", "The remaining notes are on the crystal's structure and ground state.", "The magnetic order is undecided, since the lowest states are too close to rank with confidence."]}, "run_times": {"this_property": ["r²SCAN finite-difference Γ-point phonons with their ground state (48 atoms, 24 k-points, spin-polarised): 95 min on 16 vCPUs (Intel Xeon).", "r²SCAN single point with Berry-phase polarisation, 73 runs (48 atoms, 36 k-points, spin-polarised): 39 s to 2.0 min each on 16 vCPUs (Intel Xeon), summing to 82 min.", "HSE06 single point (48 atoms, 9 k-points, spin-polarised): 2.3 min on 16 vCPUs (Intel Xeon).", "HSE06 DFPT permittivity and Born charges with their ground state (48 atoms, 9 k-points, further k-points of its own for the field's response, spin-polarised): 9.2 min on 32 vCPUs (Intel Xeon).", "PBEsol single point, 2 runs (48 atoms, spin-polarised): 28 s (24 k-points) and 44 s (84 k-points) on 16 vCPUs.", "PBEsol relaxation (48 atoms, 24 k-points, spin-polarised, 5 steps): 27 s on 16 vCPUs (AMD EPYC).", "PBEsol single point with band energies, 3 runs (48 atoms, 84 k-points, spin-polarised): from 64 s (bands at 20 k-points) to 96 s (bands at 48 k-points) on 16 vCPUs (AMD EPYC), summing to 4.2 min.", "PBEsol DFPT Γ-point phonons, permittivity and Born charges with their ground state (48 atoms, 24 k-points, further k-points of its own for the field's response, spin-polarised): 11 min on 16 vCPUs (Intel Xeon).", "Together these used 57 vCPU-hours."]}}